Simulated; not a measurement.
{"formula": "Sr2Pd4PtSb3", "space_group": "P-4m2", "property": "electric field gradients and quadrupole couplings", "method": {"name": "r²SCAN", "program": "our DFT code", "known_error": "These runs use's own PAW data, which differ from the ground state's."}, "notes": ["The gradients are for atoms at rest. Vzz is the tensor's principal value of largest size. A coupling is the size of eQVzz/h, for the isotope's tabulated quadrupole moment Q (Stone, IAEA, INDC(NDS)-0833, 2021). A site's number counts its element's sites in the structure's order.", "Spin–orbit coupling is left out, which can move the gradients at and beside Pt and Sb. In our tests it moved some heavy elements' by next to nothing, and Bi's in Bi₂Se₃ by over half.", "We haven't compared a gradient at Pt with measurement, so the known error doesn't cover it."], "caution": "Some of these results are doubtful; see the notes after them.", "values": {"sites": {"Sr": {"Vzz_1e21_V_per_m2": -0.97, "asymmetry": 0.36, "isotope": "87Sr", "quadrupole_coupling_size_MHz": 7.19, "highest_NQR_line_MHz": 1.19}, "Pd1": {"Vzz_1e21_V_per_m2": 1.91, "asymmetry": 0.0, "isotope": "105Pd", "quadrupole_coupling_size_MHz": 30.5, "highest_NQR_line_MHz": 9.16}, "Pd2": {"Vzz_1e21_V_per_m2": 2.68, "asymmetry": 0.0, "isotope": "105Pd", "quadrupole_coupling_size_MHz": 42.7, "highest_NQR_line_MHz": 12.8}, "Pd3": {"Vzz_1e21_V_per_m2": 2.24, "asymmetry": 0.36, "isotope": "105Pd", "quadrupole_coupling_size_MHz": 35.8, "highest_NQR_line_MHz": 10.5}, "Pt": {"Vzz_1e21_V_per_m2": 3.1, "asymmetry": 0.0, "Vzz_axis": "along c"}, "Sb1": {"Vzz_1e21_V_per_m2": -13.8, "asymmetry": 0.0, "isotope": "121Sb", "quadrupole_coupling_size_MHz": 182, "highest_NQR_line_MHz": 54.5}, "Sb2": {"Vzz_1e21_V_per_m2": 0.97, "asymmetry": 0.7, "isotope": "121Sb", "quadrupole_coupling_size_MHz": 12.8, "highest_NQR_line_MHz": 3.55}}}, "structure": {"cell": {"a": 4.503, "c": 10.995}, "sites": [["Sr", "2g", 0, 0.5, 0.2604], ["Pd", "1a", 0, 0, 0], ["Pd", "1b", 0.5, 0.5, 0], ["Pd", "2g", 0, 0.5, 0.6347], ["Pt", "1c", 0.5, 0.5, 0.5], ["Sb", "1d", 0, 0, 0.5], ["Sb", "2g", 0, 0.5, 0.8705]], "relaxed_in": "r²SCAN", "starting_structure": "a calculated one from the Alexandria database"}, "ground_state": {"method": "r²SCAN", "program": "our DFT code", "energy_above_hull_meV_per_atom": 68, "magnetic_order": "none"}, "notes_on_the_results": {"notes": ["At Pt, a coarser mesh of k-points changes the gradient by 6%.", "By Löwdin's projections in our DFT code, Pt's d orbitals hold 9.19 electrons, and dxy + dx²−y² − (dxz + dyz)/2 − dz² is −0.06, with z along the axis of Vzz. These counts move charge from anions to cations, so they compare only between sites with like neighbours, and to about 0.03 electron. A positive imbalance makes Vzz more positive, but uneven p orbitals, which aren't counted, often outweigh it.", "The gradient at Pd1, Pd2, Pd3 and Pt is what is left of large parts that cancel. In our repeats of gradients over 0.3 × 10²¹ V/m² that passed our other checks, our DFT code's and VASP's sizes differed by over a quarter at 3 of 36 sites of Pd.", "At Sr, Pd1, Pd2, Pd3, Sb1 and Sb2, a coarser mesh of k-points may change the gradient by up to a quarter, or by 0.04 × 10²¹ V/m² where it is small."]}, "run_times": {"this_property": ["Our DFT code, r²SCAN single point with electric field gradients (10 atoms, 1,690 k-points): 90 s on 4 vCPUs (Intel Xeon).", "Our DFT code, r²SCAN single point with electric field gradients on a coarser k-mesh as a check (10 atoms, 784 k-points): 90 s on 4 vCPUs (Intel Xeon).", "Our DFT code, r²SCAN single point (10 atoms, 384 k-points): 94 s on 4 vCPUs (Intel Xeon).", "Together these used 18 vCPU-minutes."]}}